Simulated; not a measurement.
{"material": "amorphous Y₄₇Al₃₁Hf₂₂ oxide", "nominal_atomic_percent": {"Al": 11.88, "Hf": 8.43, "O": 61.69, "Y": 18.01}, "how_its_cells_were_made": "The learned potential PET-MAD-S 1.6 cooled 6 melts of about 100 atoms (starting temperature 4100 to 4500 K) at 90 to 99 K/ps, with its pressure corrected to DFT's, to 45% of their starting temperature, and then to 300 K in a few ps. VASP, in r²SCAN+rVV10 without spin, then relaxed each glass's atoms and volume at 0 K. Springs kept the hot anions from pairing. So fast a quench leaves more disorder than a real glass has, and the composition may really crystallise or unmix.", "cell": "Number 2 of 6. One cell's values scatter about the glass's.", "atoms_in_the_cell": {"Al": 12, "Hf": 9, "O": 63, "Y": 18}, "structure": {"method": "A learned potential's quench, last relaxed in r²SCAN+rVV10 by our DFT code.", "cubic_cell_side_angstrom": 10.998, "positions_angstrom": {"Al": [[1.85, 2.18, 9.4], [3.73, 4.61, 3.33], [4.58, 10.43, 2.45], [6.21, 8.88, 7.42], [7.36, 2.6, 10.99], [5.5, 1.62, 4.08], [8.71, 4.79, 2.13], [8.45, 0.13, 6.87], [7.32, 0.56, 2.0], [8.77, 3.14, 7.03], [7.18, 8.79, 1.4], [5.86, 4.82, 0.99]], "Hf": [[4.27, 10.34, 9.72], [9.17, 1.95, 4.18], [1.78, 4.47, 0.48], [1.61, 10.19, 0.36], [9.1, 7.63, 4.04], [1.5, 7.37, 9.41], [5.76, 1.23, 7.68], [0.7, 7.62, 6.29], [2.02, 1.68, 3.22]], "O": [[2.39, 5.53, 2.17], [8.65, 1.59, 10.39], [4.63, 6.01, 4.15], [10.85, 0.12, 0.26], [1.58, 2.22, 7.65], [9.04, 3.97, 3.64], [7.0, 5.21, 2.26], [10.86, 5.69, 5.49], [7.78, 4.39, 6.38], [3.96, 10.72, 0.8], [2.85, 4.77, 7.12], [5.41, 8.58, 1.77], [4.97, 3.02, 7.62], [1.22, 9.66, 5.83], [10.47, 8.68, 3.02], [1.59, 10.93, 2.32], [2.12, 2.63, 1.44], [5.23, 6.37, 8.01], [4.04, 10.93, 7.82], [0.18, 6.47, 8.01], [8.28, 7.95, 0.29], [7.48, 6.69, 4.91], [10.93, 4.28, 1.44], [4.84, 3.39, 4.36], [7.78, 1.75, 7.38], [6.86, 10.46, 7.06], [9.63, 6.26, 2.57], [2.79, 5.97, 10.26], [8.57, 3.78, 0.67], [6.14, 10.98, 3.19], [5.08, 8.56, 6.08], [3.08, 3.27, 10.1], [0.28, 8.83, 10.2], [2.02, 7.25, 4.87], [6.04, 3.72, 10.55], [2.32, 3.73, 4.19], [1.7, 8.36, 1.47], [5.37, 6.23, 0.09], [5.47, 1.01, 9.71], [8.26, 5.77, 9.18], [2.34, 7.83, 7.6], [7.63, 7.96, 7.76], [0.37, 6.14, 10.76], [7.48, 10.36, 0.74], [8.92, 1.08, 2.4], [2.34, 0.56, 9.96], [4.07, 1.24, 2.93], [2.18, 1.06, 5.18], [3.8, 9.46, 3.72], [9.33, 0.28, 5.37], [9.77, 10.85, 8.0], [7.17, 2.21, 4.32], [4.46, 4.1, 1.76], [10.18, 2.66, 5.97], [0.08, 2.28, 3.33], [6.46, 1.92, 1.33], [4.92, 1.05, 5.69], [9.82, 3.97, 8.11], [5.63, 9.05, 9.12], [9.79, 8.09, 5.86], [0.54, 3.12, 10.18], [2.95, 8.77, 10.24], [7.68, 8.61, 3.08]], "Y": [[9.16, 10.51, 10.09], [10.39, 2.1, 1.03], [6.8, 7.15, 9.66], [3.8, 6.61, 6.38], [0.63, 4.3, 7.05], [3.41, 2.81, 6.07], [3.51, 10.25, 5.86], [3.62, 7.29, 0.95], [4.31, 2.09, 0.65], [0.38, 4.69, 3.55], [8.73, 6.27, 7.06], [10.45, 7.72, 1.03], [4.49, 4.67, 9.04], [1.52, 9.05, 3.55], [9.83, 4.72, 10.08], [0.32, 0.61, 6.51], [5.75, 7.95, 4.01], [6.79, 4.52, 4.49]]}}, "density": {"method": "The volume that VASP's r²SCAN+rVV10 gave after the learned potential's quench.", "known_error": "It was 4% from the measured density (root mean square) in 45 oxide glasses and dense films.", "g_per_cm3": 5.67}, "thermal_conductivity": {"method": "Calculated by the harmonic theory of Allen and Feldman, in r²SCAN+rVV10 without spin, by our plane-wave PAW DFT code. That relaxed the cell's atoms again at its volume, to 0.003 eV/Å, and found its force constants by perturbation theory, at 500 eV and Γ. They were interpolated to 4×4×4 wavevectors, with the long-ranged forces of the Born charges. A mode's diffusivity sums its couplings to the others by the heat flux, and we gave that sum's delta function a Gaussian's standard deviation of 1.1 meV, which is four spacings of the lower half of the modes. The modes have Bose–Einstein statistics, and the structure is frozen at every temperature. Anharmonicity, the long free paths of sound waves, any electrons' heat and a film's interfaces are left out.", "known_error": "It usually reads low, and it failed its check on films. For about 55 bulk oxide glasses at room temperature, it gave a median 0.8 of the measured value, and 0.65 to 1.1 for eight in ten. About a quarter of those were measured as diffusivities, which we multiplied by our own heat capacities. For 19 oxide and nitride films the median was 0.8 too, but that range was 0.5 to 1.6, and it predicted the changes between one laboratory's films no better than assuming none. In–Zn and In–Ga–Zn oxides read 0.45 to 0.75, and no oxide of Hf or Zr could be checked. Other temperatures are nearly unchecked, and the cold values can be much lower still, as Si₃N₄'s was at 100 K.", "at_300_k_w_per_m_k": 0.851, "along_x_y_and_z_at_300_k_w_per_m_k": [0.855, 0.879, 0.821], "by_temperature_w_per_m_k": {"100 K": 0.406, "150 K": 0.576, "200 K": 0.7, "250 K": 0.788, "300 K": 0.851, "400 K": 0.93, "500 K": 0.974, "600 K": 1.0}}, "dielectric_response": {"method": "Perturbation theory in r²SCAN+rVV10 by our DFT code, on a shifted 2×2×2 mesh, with the ions' part from the harmonic modes at Γ. One soft mode can dominate that part in a cell.", "known_error": "These weren't themselves checked against measurements. In 356 oxide cells both constants were a median 2% above those of a method in VASP, whose static constant erred by about 25% against measured oxides. That one was 1.6 to 1.8 times too high for five of nine films with much La or Zr, and only 0.4 to 0.6 of the four highest measured constants, those of Nb₂O₅, SrTa₂O₆, LaLuO₃ and a bismuth borate.", "electronic_dielectric_constant": 3.65, "static_dielectric_constant": 14.9, "mean_born_charges_e": {"Al": 2.82, "Hf": 4.61, "O": -2.26, "Y": 3.71}}, "run_times": ["r²SCAN+rVV10 relaxation, perturbation theory with a field and Allen–Feldman sums in our DFT code (102 atoms): 647 s on 16 vCPUs (AMD EPYC)."]}